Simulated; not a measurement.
{"material": "amorphous SiO₂/largely crystalline HfO₂ with an oxide layer of 75% Sn and 25% Al", "family": "dipole layers between amorphous silica and largely crystalline hafnia", "design": {"dopant": "Sn", "codopant": "Al", "share": 25}, "added_cations_1e14_per_cm2": {"Al": 1.81, "Sn": 5.44}, "method": "Learned potentials made this structure. NEP89 quenched the two films, and PET-MAD relaxed them, and then, with every mass set to 25 u, melted the middle of the stack at 5000 K, held it at 3200 K for 4.5 ps, cooled it to 1400 K in 9 ps and then to 100 K, and relaxed it. r²SCAN at 500 eV (PAW, Γ point, dipole correction) then relaxed it for up to 12 steps, towards 0.12 eV/Å. Atoms tagged 0 stayed where the potentials put them, and those tagged 2 moved as one body. The undoped stacks' and crystalline oxides' values were calculated beforehand in the DFT code, with the same PAW files. A threshold shift is the vacuum step of a blank, which is the same stack with a layer of HfO₂, less this stack's.", "check_against_measurements": "This method missed its check: for six elements, differences between mean shifts were 0.32 V off, where 0.25 was allowed and predicting no change gives 0.44. That supports a large change's direction, and not its size. The other quantities are unchecked. Measured with Al alone, in other stacks: +40 mV for each 10¹⁴/cm² (Suarez-Segovia et al., IEEE Electron Device Letters), and +0.12 V for 0.56 nm of its oxide (Zheng et al., IEEE Transactions on Electron Devices, 2022). No measured shift was compared for Sn.", "limits": "There is no silicon channel, gate metal or fixed charge, and the layer was put at the interface by hand. The potentials have no explicit long-range electrostatics. PET-MAD's energies favour large dipoles more than r²SCAN's do, so it probably exaggerates differences between layers. The slab's free faces can set its gap. The melt's height is fixed by an assumed volume for each oxide, which the added thickness mostly repeats.", "note": "This is one small glass. Its step scatters from glass to glass by 0.6 to 1.2 V, depending on the layer, so only the mean of many is a prediction. A state's shares are as the DFT code divides it among the atoms, and another division would give other shares.", "zero_of_the_shifts": "The blank only adds HfO₂ to HfO₂, which should shift nothing, yet its vacuum step lies 0.26 ± 0.05 V from that of the stack with no layer, for an unknown cause. So the zero of these shifts is unsure by about that much, and those from the blank were mostly more negative than the measured ones.", "threshold_shift_of_all_cells_V": {"mean": 0.015, "standard_error": 0.067, "cells": 117, "mean_from_the_stack_with_no_layer": 0.282}, "r2SCAN": {"vacuum_step_hafnia_less_silica_eV": -0.325, "slab_gap_eV": 1.564, "highest_filled_state_shares": {"O": 0.95, "Si": 0.0, "Hf": 0.03, "Sn": 0.01, "Al": 0.01}, "lowest_empty_state_shares": {"O": 0.53, "Si": 0.02, "Hf": 0.03, "Sn": 0.42, "Al": 0.0}, "threshold_shift_V": -1.53, "largest_force_left_eV_per_angstrom": 0.512, "dopants": {"Al": {"effective_coordination_number": 3.9, "oxygen_bond_angstrom": 1.766, "share_of_its_oxygens_on_Si": 0.25, "share_of_its_oxygens_on_Hf": 0.62}, "Sn": {"effective_coordination_number": 5.09, "oxygen_bond_angstrom": 2.03, "share_of_its_oxygens_on_Si": 0.35, "share_of_its_oxygens_on_Hf": 0.61}}, "Si_O_Si_bridges": 41, "oxygens_on_one_Si": 13, "O_O_bonds": 0}, "structure_from_the_learned_potentials": {"cell_angstrom": [10.5, 10.5, 29.0], "elements": "O O O O O O O O O O Si O O Si O Si O Si Si Si O O Si O Si Si O O O O O O O O O Si Si Si Si O O O O Si Si Si Si O O O O O O Si O Si Si Si O Si Si O O O Si O O O O O O O Hf O O Hf O O O Hf Hf O Hf O Hf Hf Hf Hf O Hf O O Hf O O O Hf Hf Hf O O O O O O O O O O O O Hf Hf O Hf Hf O O O Hf O O Hf O O O O O Hf O O O O O O Hf O O Hf O O O O Hf Sn O Al Sn O Sn O O O Sn O Sn O Al O O O O O Sn O O O", "tags": "00000010100110011001011100111000000101111111001101010010101110101011111111121122221111221121212211222221111222121122121111112121212212212211222211111111111111111111111", "positions_angstrom": [[5.554, 1.892, 6.167], [6.562, 4.452, 5.659], [10.26, 9.547, 7.605], [0.335, 1.472, 8.724], [4.855, 10.169, 7.532], [3.696, 0.195, 5.191], [7.173, 0.625, 11.89], [0.95, 10.071, 5.278], [9.88, 0.264, 14.937], [6.982, 8.707, 7.633], [5.445, 3.518, 6.462], [2.906, 9.028, 16.989], [4.024, 0.19, 11.384], [2.313, 3.588, 6.095], [0.058, 5.784, 7.87], [3.586, 7.09, 9.596], [10.489, 7.026, 12.391], [0.138, 5.9, 6.256], [1.889, 1.726, 8.327], [0.118, 4.407, 14.75], [4.656, 7.613, 8.437], [2.089, 6.918, 8.992], [0.765, 9.984, 14.619], [6.464, 3.672, 13.095], [2.177, 0.62, 5.651], [10.296, 10.442, 8.933], [3.912, 4.311, 12.856], [1.915, 1.554, 11.696], [4.543, 2.691, 11.15], [8.821, 9.131, 5.574], [3.919, 3.954, 6.004], [5.776, 3.847, 8.052], [0.394, 7.495, 5.906], [2.238, 0.575, 7.26], [6.264, 9.827, 5.391], [4.738, 9.317, 11.111], [7.304, 8.705, 6.019], [3.372, 1.588, 10.97], [0.592, 6.314, 9.332], [8.678, 8.352, 16.467], [8.781, 0.082, 9.575], [7.328, 4.547, 10.293], [3.583, 8.291, 10.678], [0.993, 5.77, 12.183], [7.601, 5.665, 6.102], [6.919, 4.729, 8.856], [8.554, 0.148, 11.239], [4.729, 1.749, 13.502], [7.612, 5.646, 7.724], [4.096, 5.77, 10.411], [9.173, 5.46, 5.655], [9.812, 1.048, 11.777], [2.057, 3.175, 7.643], [10.387, 9.056, 6.062], [0.782, 10.018, 10.226], [5.102, 0.3, 6.048], [3.941, 5.731, 12.088], [5.566, 8.991, 8.398], [0.802, 5.289, 10.594], [0.784, 0.362, 11.696], [4.984, 3.105, 12.689], [7.103, 7.134, 5.565], [2.483, 6.376, 12.35], [1.957, 2.213, 5.229], [9.343, 7.585, 11.386], [1.336, 4.87, 5.745], [5.831, 9.416, 9.911], [5.137, 6.541, 12.737], [0.806, 4.609, 13.266], [9.944, 7.362, 9.861], [3.044, 1.632, 9.402], [5.495, 9.002, 12.489], [5.086, 3.52, 17.426], [10.027, 1.912, 18.088], [8.476, 7.105, 20.12], [1.322, 7.23, 22.276], [4.815, 7.006, 20.104], [5.176, 4.584, 19.358], [8.322, 5.864, 23.752], [10.072, 4.565, 23.381], [4.824, 1.981, 22.279], [4.824, 5.862, 23.748], [10.12, 5.676, 19.507], [3.149, 3.883, 18.127], [1.213, 3.224, 17.759], [8.294, 8.523, 18.541], [6.57, 9.814, 23.378], [6.575, 4.568, 23.379], [7.378, 3.732, 16.597], [6.573, 0.553, 19.449], [6.571, 8.341, 21.986], [9.971, 4.399, 17.934], [1.321, 1.979, 22.28], [7.834, 10.492, 17.664], [1.321, 8.67, 23.801], [8.32, 0.612, 23.756], [6.811, 7.404, 13.244], [9.95, 0.623, 19.664], [10.07, 9.816, 23.379], [3.073, 3.091, 21.995], [10.072, 3.091, 21.993], [8.319, 8.671, 23.798], [4.826, 3.421, 23.806], [4.649, 9.962, 15.018], [2.878, 9.276, 19.562], [7.182, 6.639, 17.933], [4.428, 2.241, 16.16], [4.819, 0.612, 23.751], [10.072, 8.341, 21.989], [3.072, 8.342, 21.989], [2.278, 1.356, 17.825], [8.322, 7.229, 22.274], [3.223, 5.385, 19.558], [0.7, 8.506, 15.347], [4.821, 7.23, 22.274], [3.073, 4.565, 23.381], [1.283, 1.541, 20.202], [1.323, 5.86, 23.75], [6.491, 2.279, 18.373], [6.634, 5.886, 19.704], [10.397, 7.004, 17.848], [1.103, 3.705, 15.854], [1.488, 8.214, 18.453], [1.312, 4.522, 19.617], [8.323, 3.422, 23.806], [8.314, 1.87, 20.094], [10.069, 5.812, 21.794], [8.336, 9.904, 20.05], [8.322, 1.979, 22.281], [4.827, 1.559, 20.242], [1.322, 3.419, 23.809], [3.065, 0.563, 21.795], [5.169, 5.122, 16.383], [3.072, 5.814, 21.795], [10.068, 0.563, 21.796], [3.11, 0.748, 19.603], [4.822, 8.67, 23.802], [6.569, 0.564, 21.795], [8.383, 3.117, 18.303], [4.671, 0.082, 18.176], [1.319, 0.611, 23.753], [6.574, 5.813, 21.791], [6.575, 3.092, 21.992], [3.071, 9.817, 23.379], [4.522, 8.457, 18.389], [1.189, 7.083, 20.134], [6.317, 6.408, 16.38], [8.211, 10.191, 15.727], [10.126, 5.844, 15.256], [5.973, 0.212, 13.568], [5.261, 7.831, 16.6], [1.991, 0.376, 15.109], [7.159, 1.276, 14.909], [3.509, 0.538, 16.349], [7.253, 9.221, 14.235], [3.654, 8.071, 15.203], [10.43, 9.479, 18.639], [10.073, 7.336, 16.053], [9.386, 3.406, 14.436], [7.987, 6.82, 11.797], [0.978, 9.874, 12.972], [3.056, 6.812, 18.206], [8.934, 9.114, 11.687], [7.5, 3.258, 14.7], [7.138, 6.381, 14.85], [6.328, 8.934, 19.138], [8.213, 4.571, 19.708]]}, "structure_after_r2SCAN": {"cell_angstrom": [10.5, 10.5, 29.0], "elements": "O O O O O O O O O O Si O O Si O Si O Si Si Si O O Si O Si Si O O O O O O O O O Si Si Si Si O O O O Si Si Si Si O O O O O O Si O Si Si Si O Si Si O O O Si O O O O O O O Hf O O Hf O O O Hf Hf O Hf O Hf Hf Hf Hf O Hf O O Hf O O O Hf Hf Hf O O O O O O O O O O O O Hf Hf O Hf Hf O O O Hf O O Hf O O O O O Hf O O O O O O Hf O O Hf O O O O Hf Sn O Al Sn O Sn O O O Sn O Sn O Al O O O O O Sn O O O", "tags": "00000010100110011001011100111000000101111111001101010010101110101011111111121122221111221121212211222221111222121122121111112121212212212211222211111111111111111111111", "positions_angstrom": [[5.554, 1.892, 6.167], [6.562, 4.452, 5.659], [10.26, 9.547, 7.605], [0.335, 1.472, 8.724], [4.855, 10.169, 7.532], [3.696, 0.195, 5.191], [7.269, 0.703, 11.816], [0.95, 10.071, 5.278], [10.123, 0.154, 14.714], [6.982, 8.707, 7.633], [5.445, 3.518, 6.462], [3.026, 8.992, 16.699], [4.38, 0.548, 11.279], [2.313, 3.588, 6.095], [0.058, 5.784, 7.87], [3.56, 7.327, 9.687], [10.08, 6.745, 12.361], [0.138, 5.9, 6.256], [1.889, 1.726, 8.327], [0.221, 4.288, 14.722], [4.656, 7.613, 8.437], [2.085, 6.949, 9.129], [0.977, 9.848, 14.387], [6.531, 3.835, 13.013], [2.177, 0.62, 5.651], [10.296, 10.442, 8.933], [4.074, 4.666, 13.066], [1.99, 1.475, 11.69], [4.313, 3.075, 11.212], [8.821, 9.131, 5.574], [3.919, 3.954, 6.004], [5.776, 3.847, 8.052], [0.394, 7.495, 5.906], [2.238, 0.575, 7.26], [6.264, 9.827, 5.391], [4.787, 9.561, 11.003], [7.304, 8.705, 6.019], [3.402, 1.774, 10.954], [0.566, 6.311, 9.333], [8.91, 8.385, 16.183], [8.798, 0.073, 9.574], [7.314, 4.57, 10.299], [3.496, 8.731, 10.505], [0.756, 5.652, 12.167], [7.601, 5.665, 6.102], [6.919, 4.729, 8.856], [8.632, 0.124, 11.22], [4.818, 1.946, 13.418], [7.612, 5.646, 7.724], [4.145, 6.3, 10.858], [9.173, 5.46, 5.655], [9.92, 0.968, 11.762], [2.057, 3.175, 7.643], [10.387, 9.056, 6.062], [0.834, 9.975, 10.138], [5.102, 0.3, 6.048], [3.681, 6.08, 12.437], [5.566, 8.991, 8.398], [0.756, 5.248, 10.565], [0.881, 0.277, 11.6], [4.992, 3.366, 12.693], [7.103, 7.134, 5.565], [2.135, 6.46, 12.509], [1.957, 2.213, 5.229], [9.134, 7.518, 11.295], [1.336, 4.87, 5.745], [5.926, 9.447, 9.875], [4.469, 7.146, 13.506], [0.747, 4.402, 13.16], [9.869, 7.321, 9.84], [3.058, 1.693, 9.397], [5.473, 9.13, 12.382], [5.21, 3.567, 17.293], [10.152, 1.942, 17.846], [8.656, 7.172, 19.86], [1.514, 7.316, 22.031], [4.999, 7.088, 19.85], [5.372, 4.64, 19.178], [8.514, 5.95, 23.507], [10.265, 4.651, 23.136], [5.017, 2.067, 22.034], [5.017, 5.948, 23.503], [10.278, 5.723, 19.324], [3.325, 3.775, 18.098], [1.357, 3.221, 17.7], [8.493, 8.566, 18.285], [6.763, 9.9, 23.133], [6.767, 4.654, 23.134], [7.42, 4.078, 16.462], [6.771, 0.612, 19.218], [6.763, 8.427, 21.741], [10.149, 4.437, 17.755], [1.514, 2.065, 22.035], [8.021, 10.509, 17.405], [1.513, 8.756, 23.556], [8.512, 0.698, 23.511], [6.738, 7.604, 13.208], [10.128, 0.668, 19.434], [10.262, 9.902, 23.134], [3.265, 3.177, 21.75], [10.265, 3.177, 21.748], [8.511, 8.757, 23.553], [5.018, 3.507, 23.56], [4.791, 10.041, 14.821], [3.038, 9.327, 19.294], [7.301, 6.718, 17.69], [4.608, 2.299, 15.974], [5.011, 0.698, 23.506], [10.265, 8.427, 21.744], [3.264, 8.428, 21.744], [2.369, 1.32, 17.579], [8.514, 7.315, 22.029], [3.393, 5.412, 19.394], [0.996, 8.344, 15.074], [5.014, 7.316, 22.029], [3.266, 4.651, 23.136], [1.472, 1.675, 19.908], [1.515, 5.946, 23.504], [6.707, 2.279, 18.033], [6.823, 5.952, 19.493], [10.546, 7.033, 17.64], [1.3, 3.656, 15.749], [1.643, 8.221, 18.263], [1.478, 4.596, 19.437], [8.515, 3.508, 23.561], [8.485, 1.934, 19.836], [10.262, 5.898, 21.548], [8.52, 9.957, 19.788], [8.515, 2.065, 22.036], [5.019, 1.614, 19.952], [1.514, 3.505, 23.564], [3.257, 0.649, 21.55], [5.114, 5.179, 16.24], [3.264, 5.9, 21.55], [10.26, 0.649, 21.551], [3.284, 0.807, 19.383], [5.014, 8.756, 23.557], [6.762, 0.65, 21.55], [8.544, 3.191, 18.098], [4.775, 0.076, 17.885], [1.511, 0.697, 23.508], [6.766, 5.899, 21.546], [6.767, 3.178, 21.747], [3.263, 9.903, 23.134], [4.704, 8.46, 18.224], [1.362, 7.14, 19.906], [6.432, 6.285, 16.201], [8.42, 10.25, 15.508], [10.256, 5.769, 15.116], [6.072, 0.407, 13.416], [5.395, 7.812, 16.333], [2.252, 0.223, 14.79], [7.321, 1.367, 14.748], [3.622, 0.656, 16.158], [7.326, 9.311, 14.088], [3.906, 8.258, 15.086], [10.619, 9.524, 18.4], [10.264, 7.294, 15.853], [9.454, 3.291, 14.588], [7.633, 6.982, 11.603], [1.137, 9.674, 12.755], [3.233, 6.827, 18.009], [8.943, 9.076, 11.674], [7.558, 3.379, 14.623], [7.143, 6.359, 14.602], [6.507, 9.013, 18.875], [8.37, 4.632, 19.494]]}, "run_times": ["melt and quench of 2 cells with the learned potential PET-MAD, 64 runs (167 atoms): 3,048 to 6,376 s each on 4 vCPUs (AMD EPYC, Intel Xeon).", "r²SCAN relaxation, 128 runs (167 atoms): 121 to 1,069 s each on 16 vCPUs (AMD EPYC, Intel Xeon).", "HSE06 single point, 2 runs (167 atoms): 649 to 962 s each on 16 vCPUs (Intel Xeon)."]}